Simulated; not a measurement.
{"property": "capture of carriers at a defect's level", "host": "wurtzite GaN", "formula": "GaN", "space_group": "P6_3mc", "defect": "As on a site of N next to an interstitial Ga", "symbol": "As_N–Ga_i", "level": "(+2/+1)", "series": ["Capture at the levels of As_N–Ga_i in wurtzite GaN", "Capture at the (+2/+1) level of As_N in wurtzite GaN, alone and with a neighbouring defect", "Capture at the (+2/+1) level of Ga_i in wurtzite GaN, alone and with a neighbouring defect"], "method": "Every value is calculated by DFT, and not measured, in our plane-wave PAW DFT code. Each is under its method's name: the screened hybrid HSE06; DD-r²SCAN, which is r²SCAN with a share of 1/ε∞ = 0.184 of unscreened exact exchange; the middle-range hybrid HISS; or plain r²SCAN, whose gap is too narrow. The cell has 156 sites, on r²SCAN's lattice, with one mean-value k-point and smooth cutoffs centred on 480 eV (HSE06 and HISS) and 510 eV (DD-r²SCAN and r²SCAN). Each charge's start came from a search of many sites, shapes and spins in r²SCAN and HSE06, on an earlier build. HSE06 relaxed those starts. To find two states that a downhill path joins, one charge's structure is then given the other charge and relaxed. Each method relaxed both states at those spins, and followed each along the line through the minima, with closed shells kept unpolarised. Lower electronic states were searched for at both minima's structures, and not at the other points. The points take a looser SCF tolerance than the default, which moved a test's energy by under 0.2 meV. Where the carrier leaves its orbital on the defect, the difference of the two curves is extended as a straight line. Levels have Kumagai and Oba's correction (Phys. Rev. B 89, 195205), and count from that method's own band edges. The ions beyond the cell are added, as a second vibration that a point charge displaces, to the relaxation energies, Huang–Rhys factors, light, barriers and cross-sections. Cross-sections follow Alkauskas, Yan and Van de Walle (Phys. Rev. B 90, 075202), on each method's anharmonic curves. All take HSE06's electron–phonon coupling with the bands within 26 meV of the edge, uncorrected for the cell's charge, and a point charge's Sommerfeld factor at HSE06's harmonic mean mass. That analysis is by our own code. There is no spin–orbit coupling, dispersion term, vibrational entropy or narrowing of the gap by vibrations.", "lab_check": {"result": "This kind missed most of the marks that were set before it was compared with measurements. Only its levels passed. The figures are HSE06's, mostly for Si, Ge and GaN, and no gate oxide or silicon nitride was checked.", "levels": "Passed in HSE06 and DD-r²SCAN, and missed in the other two. 55 of 57 were found, and missed by 0.13 eV on average (10% of the gap), and by up to 0.67. DD-r²SCAN's missed by 0.13, HISS's by 0.18 and r²SCAN's by 0.28. Differences within a host missed by 0.14 eV, which is 90% of their mean size, though those over 0.2 eV had the right sign in 93% of pairs. The only three in oxides (Ga₂O₃ and ZnO) were all about 0.4 eV too shallow (34 to 71% of their depth). HSE06's gaps of GaN and AlN are 8% too narrow, and the other hybrids' 5 to 16% too wide. Oxides' gaps may be further off.", "relaxation_energies": "Missed. 20 were too large by 0.17 eV on average (53% of the measured mean), as an offset and not a factor, and the other hybrids' were larger still. In GaN about 0.07 eV of that comes from how the measured ones are defined. Changes within a host were good to 28%, and those over 0.1 eV had the right sign in 96% of pairs. Ten phonon energies were 37% too low, largely as they leave out the ions beyond the cell.", "light": "Missed. All 16 energies were too low, by 0.45 eV on average (17%; DD-r²SCAN's missed by 12% and HISS's by 11%) and by up to 1.3 in ZnO, though changes over 0.2 eV within a host all had the right sign. Ten widths in GaN were within 11% on average, but their order was unreliable.", "cross_sections": "Missed badly. 30 of 44 got a value. The 16 that release under three times their relaxation energy were off by a median factor of 10, and by up to 10⁵. The other 14 were off by a median factor of about 6,000, and by up to 10¹⁰ or more, nearly all too low, as were all 7 at attractive centres.", "barriers": "Missed. The cross-sections' own had a value for only 11, which missed by 0.02 eV on average, or as much as their size. Of the 16 classical barriers on the curves, 8 were under 0.1 eV, and the rest were 0.12 to 2.3 eV. So a high barrier or a small cross-section here doesn't show that the real capture is slow."}, "known_error": "A random sample, of 69 levels of 25 defects, was repeated in HSE06 in a cell about twice as large, at one k-point. In gaps over 2 eV the levels moved by 0.3% of the gap on average, the relaxation energies by 1.5% of their mean and the barriers by 5% of theirs. In narrower gaps those were 1.3%, 7% and 27%, the last mostly in a few cases. Cross-sections typically moved under twofold, but at worst by over 10⁵ (in Ge). By the later, fuller set of those repeats, about one in nine distances between the minima, and one in seven Huang–Rhys factors, moved by 10% or more. Searching 26 crossings in all coordinates changed their barriers by about 20% of their mean, and lowered 5 by over 0.1 eV. In a small cell, VASP's HSE06 repeated 172 sums of the two relaxation energies to 0.3% of their mean in the wider gaps, and to 0.5% in the narrower. In one more it ended in another electronic state, and was 55% higher. A barrier that rests on an extended curve is rough. Searching 61 defects again, with three times the random moves, found a lower state at 7 of their 183 stable charges (4%).", "definitions": "Q is the mass-weighted distance along the straight line from the higher charge's minimum (x = 0) to the lower's (x = 1). A charge's relaxation energy is its energy at the other's structure above its own minimum. Its phonon energy is from the cell's curvature along Q about that minimum, and its Huang–Rhys factor counts the phonons in its relaxation. A barrier on the curves is the least classical energy at which the two states meet, with the carrier at its band's edge. Tunnelling or a crossing off the line can make a real activation energy far lower, and a repulsive centre's field adds to it. Marcus's is (released − λ)²/4λ, for the mean relaxation energy λ, where the two are within twofold. A capture is inverted if it releases more than the final charge's relaxation energy. Light's energies are vertical ones, between the level and that band's edge. They're given where they lie in the gap and both charges keep the carrier on the defect, and don't show that it glows. A width is at half height, for a Gaussian. It takes one vibration along the line for all those in the cell, and so is narrower than they would give wherever soft and stiff ones both take part. A cross-section is for direct capture by many phonons alone, into one final structure, and is the coefficient over √(3kT/m), with the density-of-states mass. It leaves out capture through excited or hydrogen-like states, other vibrations, Auger capture and light, so a real one can be far larger. The carrier is taken to be in its band, though many oxides trap holes by themselves. A host's atom between the sites, with an empty site beside it, has sometimes just swung aside by about 1 Å, with its bonds whole. A small v is a vacancy.", "notes_with_values_in_HSE06_unless_they_name_another_method": ["Some of these results are doubtful; see the notes after them."], "band_gap_eV": {"HSE06": 3.21, "DD-r²SCAN": 3.69, "HISS": 4.06, "r²SCAN": 2.36}, "level_above_valence_band_eV": {"HSE06": 1.86, "DD-r²SCAN": 2.09, "HISS": 2.19, "r²SCAN": 1.33}, "distance_between_the_minima_u½Å": {"HSE06": 4.03, "DD-r²SCAN": 3.94, "HISS": 3.7, "r²SCAN": 4.14}, "longest_move_of_an_atom_Å": {"HSE06": 0.44, "DD-r²SCAN": 0.43, "HISS": 0.4, "r²SCAN": 0.45}, "part_of_each_relaxation_energy_from_ions_beyond_the_cell_eV": 0.14, "states": [{"charge": 2, "net_spin_μB": 1, "structure_in_HSE06": "One Ga lies between the sites, with 2 N at 1.88 to 2.03 Å, 1 As at 2.32 Å and 5 Ga at 2.39 to 2.71 Å. One As lies on a 4-fold site of N, with 5 Ga at 2.29 to 2.37 Å. Those two atoms are 2.32 Å apart. Of the host's other atoms, these have drawn apart: Ga–N from 1.95 to 2.88 Å.", "relaxation_energy_eV": {"HSE06": 0.88, "DD-r²SCAN": 0.9, "HISS": 0.95, "r²SCAN": 0.81}, "phonon_energy_meV": {"HSE06": 19, "DD-r²SCAN": 19, "HISS": 21, "r²SCAN": 17}, "Huang_Rhys_factor": {"HSE06": 41.0, "DD-r²SCAN": 41.0, "HISS": 40.0, "r²SCAN": 40.0}}, {"charge": 1, "net_spin_μB": 0, "structure_in_HSE06": "One Ga lies between the sites, with 2 N at 1.89 to 2.20 Å, 4 Ga at 2.25 to 2.64 Å and 1 As at 2.37 Å. One As lies on a 4-fold site of N, with 5 Ga at 2.29 to 2.37 Å. Those two atoms are 2.37 Å apart. Of the host's other atoms, these have drawn apart: Ga–N from 1.95 to 3.30 Å.", "relaxation_energy_eV": {"HSE06": 0.85, "DD-r²SCAN": 0.87, "HISS": 0.95, "r²SCAN": 0.76}, "phonon_energy_meV": {"HSE06": 22, "DD-r²SCAN": 22, "HISS": 24, "r²SCAN": 20}, "Huang_Rhys_factor": {"HSE06": 34.0, "DD-r²SCAN": 34.0, "HISS": 34.0, "r²SCAN": 32.0}}], "electron_capture": {"reaction": "As_N–Ga_i(+2) + e⁻ → As_N–Ga_i(+1)", "centre": "attractive", "energy_released_eV": {"HSE06": 1.36, "DD-r²SCAN": 1.6, "HISS": 1.87, "r²SCAN": 1.03}, "barrier_on_the_curves_eV": {"r²SCAN": 0.04}, "Marcus's_barrier_eV": {"HSE06": 0.07, "DD-r²SCAN": 0.14, "HISS": 0.22, "r²SCAN": 0.02}, "emitted_light_eV": {"HSE06": 0.51, "DD-r²SCAN": 0.73, "HISS": 0.92, "r²SCAN": 0.28}, "its_width_at_0_K_eV": {"HSE06": 0.35, "DD-r²SCAN": 0.36, "HISS": 0.39}, "absorbed_light_that_frees_the_carrier_eV": {"HSE06": 2.24, "DD-r²SCAN": 2.5, "HISS": 2.81, "r²SCAN": 1.84}, "doubts_on_the_cross_section": "A value over 2.1e-13 cm² passes what s-wave scattering allows at 300 K, so it only shows that the capture is very fast.", "direct_multiphonon_cross_section_at_300_K_cm²": {"HSE06": 8.3e-14, "DD-r²SCAN": 5.7e-15, "HISS": 6.8e-16, "r²SCAN": 6.3e-13}, "its_range_among_the_hybrids_in_decades": 2.1, "in_HSE06": {"coupling_eV_per_u½Å": 0.067, "coupling_taken_at": "As_N–Ga_i(+1)", "Sommerfeld_factor_at_300_K": 15.0, "coefficient_at_300_K_cm³_per_s": 2.2e-06, "cross_section_cm²": {"150 K": 7.4e-14, "450 K": 1e-13}, "its_activation_energy_near_300_K_eV": 0.01}}, "hole_capture": {"reaction": "As_N–Ga_i(+1) + h⁺ → As_N–Ga_i(+2)", "centre": "repulsive", "energy_released_eV": {"HSE06": 1.86, "DD-r²SCAN": 2.09, "HISS": 2.19, "r²SCAN": 1.33}, "Marcus's_barrier_eV": {"HSE06": 0.28, "DD-r²SCAN": 0.41, "HISS": 0.41, "r²SCAN": 0.1}, "emitted_light_eV": {"HSE06": 0.97, "DD-r²SCAN": 1.19, "HISS": 1.24, "r²SCAN": 0.52}, "its_width_at_0_K_eV": {"HSE06": 0.39, "DD-r²SCAN": 0.4, "HISS": 0.41, "r²SCAN": 0.37}, "absorbed_light_that_frees_the_carrier_eV": {"HSE06": 2.7, "DD-r²SCAN": 2.96, "HISS": 3.14, "r²SCAN": 2.09}, "doubts_on_the_cross_section": "With the coupling at As_N–Ga_i(+1) instead, HSE06 gives 1.4e-21 cm².", "direct_multiphonon_cross_section_at_300_K_cm²": {"HSE06": 1.9e-20, "DD-r²SCAN": 6.2e-22, "HISS": 3.9e-22, "r²SCAN": 4.8e-18}, "its_range_among_the_hybrids_in_decades": 1.7, "in_HSE06": {"coupling_eV_per_u½Å": 0.015, "coupling_taken_at": "As_N–Ga_i(+2)", "Sommerfeld_factor_at_300_K": 0.0056, "coefficient_at_300_K_cm³_per_s": 1.9e-13, "cross_section_cm²": {"150 K": 6.1e-22, "450 K": 1.7e-19}, "its_activation_energy_near_300_K_eV": 0.14}}, "agreement_between_methods": {"the_level_lies": {"in the gap's upper half": "HSE06, DD-r²SCAN, HISS and r²SCAN"}, "the_lower_barrier_on_the_curves_is": {"the electron's": "HSE06, DD-r²SCAN, HISS and r²SCAN"}, "the_electron's_capture_is": {"inverted": "HSE06, DD-r²SCAN, HISS and r²SCAN"}, "the_hole's_capture_is": {"inverted": "HSE06, DD-r²SCAN, HISS and r²SCAN"}, "range_of_λ_among_the_hybrids_as_percent_of_its_mean": 9}, "atoms_in_HSE06": {"orbital_that_takes_the_carrier": "By Löwdin's projections at x = 0.5 and one k-point, which can make like atoms differ, it has 27% on Ga1 (mostly s), 14% on N1 (mostly p), 12% on N3 (mostly p), 10% on Ga6 (mostly p) and 8% on N4 (mostly p), and 5% on the half of the atoms that is furthest from the defect.", "bonds_and_near_distances_that_change_most_Å_from_+2_to_+1": ["N2–Ga1 2.034 → 2.197", "Ga4–Ga1 2.715 → 2.865", "Ga8–Ga1 2.490 → 2.638", "Ga6–Ga1 2.392 → 2.247", "Ga5–Ga1 2.591 → 2.507", "Ga9–N3 1.966 → 1.902"], "columns": "atom | place at x = 0, in Å from the defect's middle | move to x = 1, in Å | moments at x = 0 and 1, in μB | Bader charges likewise", "nearest_atoms": ["As1 | 1.00 0.47 0.35 | -0.04 0.00 -0.02 | 0.05 0.00 | -1.07 -1.08", "Ga1 | -1.00 -0.47 -0.35 | -0.21 0.18 0.10 | 0.26 0.00 | 0.99 0.71", "N1 | -2.34 0.33 0.71 | 0.02 0.00 0.44 | 0.12 0.00 | -1.67 -1.71", "N2 | -0.77 -2.36 0.35 | -0.02 0.01 0.01 | 0.04 0.00 | -1.69 -1.69", "Ga2 | 2.87 1.51 1.17 | -0.04 -0.02 -0.01 | 0.03 0.00 | 1.55 1.54", "Ga3 | 0.96 -1.73 1.15 | -0.03 0.01 -0.02 | 0.01 0.00 | 1.50 1.50", "Ga4 | 0.96 0.40 -2.01 | -0.03 0.01 0.00 | 0.03 0.00 | 1.54 1.54", "Ga5 | -0.89 1.55 1.28 | 0.05 0.04 0.10 | 0.01 0.00 | 1.51 1.50", "Ga6 | -2.30 0.39 -2.17 | 0.07 -0.06 0.02 | 0.07 0.00 | 1.54 1.40", "Ga7 | -2.48 -1.59 1.26 | 0.03 -0.06 0.06 | 0.00 0.00 | 1.65 1.64", "Ga8 | -0.67 -2.47 -1.78 | -0.04 0.07 0.05 | 0.02 0.00 | 1.64 1.67", "N3 | -2.31 -1.54 -2.37 | -0.01 -0.07 -0.12 | 0.12 0.00 | -1.64 -1.68", "N4 | -0.67 1.38 -2.43 | 0.03 0.03 -0.09 | 0.08 0.00 | -1.66 -1.68", "Ga9 | -2.29 -1.52 -4.33 | 0.00 -0.02 -0.05 | 0.01 0.00 | 1.69 1.70"]}, "curves_in_HSE06": {"columns": "x | Q in u½Å | the cell's energy in eV above its own minimum, of As_N–Ga_i(+2) | of As_N–Ga_i(+1). Brackets mark a point that the curve leaves out, as one charge's electrons are changing their state there or before it, and a dash one that wasn't obtained.", "points": ["-1.71 | -6.88 | 2.638 | –", "-1.33 | -5.36 | 1.448 | (2.904)", "-0.94 | -3.77 | 0.646 | (2.024)", "-0.45 | -1.82 | 0.137 | 1.273", "0.00 | 0.00 | 0.000 | 0.704", "0.25 | 1.01 | 0.042 | 0.428", "0.50 | 2.01 | 0.174 | 0.204", "0.75 | 3.02 | 0.404 | 0.054", "1.00 | 4.03 | 0.738 | 0.000", "1.41 | 5.67 | 1.520 | 0.170", "1.75 | 7.05 | 2.435 | 0.644", "2.06 | 8.29 | (3.539) | 1.467", "2.33 | 9.39 | (4.874) | 2.692"]}, "host_crystal": {"primitive_cell_Å": ["3.1839 0.0000 0.0000", "-1.5920 2.7574 0.0000", "0.0000 0.0000 5.1846"], "supercell_matrix": [[3, -1, 1], [-2, -3, 2], [1, -2, -2]], "nearest_image_Å": 12.6, "means_over_directions_in_r²SCAN": {"optical_permittivity": 5.43, "static_permittivity": 9.95, "mean_longitudinal_optical_phonon_meV": 91}, "masses_of_one_band_and_valley_in_HSE06": {"electron": {"density_of_states": 0.2, "harmonic_mean": 0.2}, "hole": {"density_of_states": 1.4, "harmonic_mean": 0.51}}}, "notes_on_the_results": {"notes_with_values_in_HSE06_unless_they_name_another_method": ["As_N–Ga_i(+2) is never the lowest charge (a negative U), by at least 0.19 eV: +3 and +1 are equal at 2.01 eV from the valence band's edge.", "This As_N–Ga_i(+1) lies 0.04 eV above the lowest that was found at that charge. The level between the two charges' lowest states is at 1.81 eV from the valence band's edge.", "When the lowest As_N–Ga_i(+1) was given a hole, it relaxed to a state 0.08 eV above the lowest As_N–Ga_i(+2)."]}, "run_times": ["HSE06 relaxation and search for lower electronic states in our DFT code, 4 runs (157 atoms): 25 to 31 s each on one H100.", "HSE06 in our DFT code: both charges' relaxations, the points of both curves, and the searches for lower electronic states (157 atoms): 162 s on one H100.", "HSE06 relaxation of the perfect supercell, and band edges in the primitive cell, in our DFT code (156 atoms): 19 s on one H200.", "HSE06 electron–phonon couplings with the band edges in our DFT code (157 atoms): 127 s on one H100.", "DD-r²SCAN in our DFT code: both charges' relaxations, the points of both curves, and the searches for lower electronic states (157 atoms): 229 s on one H100.", "DD-r²SCAN relaxation of the perfect supercell, and band edges in the primitive cell, in our DFT code (156 atoms): 17 s on one H200.", "HISS in our DFT code: both charges' relaxations, the points of both curves, and the searches for lower electronic states (157 atoms): 232 s on one H100.", "HISS relaxation of the perfect supercell, and band edges in the primitive cell, in our DFT code (156 atoms): 28 s on one H200.", "r²SCAN in our DFT code: both charges' relaxations, the points of both curves, and the searches for lower electronic states (157 atoms): 845 s on 32 vCPUs (AMD EPYC 9755).", "r²SCAN relaxation of the perfect supercell, and band edges in the primitive cell, in our DFT code (156 atoms): 12 s on one H200."]}